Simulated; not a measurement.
{"formula": "BaPr2MnS5", "space_group": "I4/mcm", "property": "effective masses", "method": {"name": "r²SCAN without spin–orbit coupling or phonons, as the bare bands' conductivity masses, averaged over each edge's carriers at 300 K", "program": "Our DFT code and BoltzTraP2 26.3.1", "known_error": "We have no test on magnets, whose masses depend strongly on the functional."}, "notes": ["A carrier's mass is the harmonic mean over directions.", "The distance to the next band is the least at one k-point, among the states within 0.1 eV of the edge.", "Real 4f levels, which are left out, can lie within the gap, and then take the place of a band edge.", "The moments are held in their order, which a real crystal may have lost at 300 K. Another order, even of nearly the same energy, can halve or double a heavy mass.", "Coordinates of k are in the reciprocal axes of the conventional cell.", "The remaining notes are on the crystal's structure and ground state.", "Pr is calculated as trivalent, with its 4f electrons held in the core, so their moment and levels are left out. Its PAW file is pslibrary's, regenerated with an added f projector that was set by agreement with VASP.", "r²SCAN can choose the wrong magnetic order, or give one to a crystal that really has none."], "caution": "Some of these results are doubtful; see the notes after them.", "structure": {"cell": {"a": 7.963, "c": 13.801}, "sites": [["Ba", "4a", 0, 0, 0.25], ["Pr", "8h", 0.1618, 0.6618, 0], ["Mn", "4b", 0, 0.5, 0.25], ["S", "4c", 0, 0, 0], ["S", "16l", 0.1508, 0.6508, 0.3659]], "relaxed_in": "r²SCAN", "starting_structure": "a measured one from the Crystallography Open Database"}, "values": {"electron_mass_mₑ": 0.53, "electron_masses_by_direction_mₑ": {"in the ab plane": 0.41, "along c": 1.2}, "electron_density_of_states_mass_mₑ": 0.56, "effective_density_of_conduction_states_at_300_K_per_cm3": 1.1e+19, "conduction_bottom_at": "zone-boundary point k = (0, 0, 1)", "distance_to_the_next_conduction_band_of_its_spin_eV": 0.39, "hole_mass_mₑ": 2.6, "hole_masses_by_direction_mₑ": {"in the ab plane": 3.5, "along c": 1.7}, "hole_density_of_states_mass_mₑ": 6.3, "effective_density_of_valence_states_at_300_K_per_cm3": 3.9e+20, "valence_top_at": "near k = (0.24, 0.24, 0)", "distance_to_the_next_valence_band_of_its_spin_eV": 0.0}, "ground_state": {"method": "r²SCAN", "program": "our DFT code", "energy_above_hull_meV_per_atom": 0, "magnetic_order_without_4f_moments": "antiferromagnetic"}, "notes_on_the_results": {"notes": ["HSE06 puts the valence top at zone-boundary point k = (0, 0, 1), so the holes' masses may differ from these.", "The remaining notes are on the crystal's structure and ground state.", "Without a U, the gap in r²SCAN of a compound with moments on an open d shell can be several times too narrow."]}, "run_times": {"this_property": ["Our DFT code, r²SCAN single point with band energies, 6 runs (18 atoms, 5×5×5 k-mesh, spin-polarised): from 17 s (bands at 1 k-point) to 2.1 min (bands at 320 k-points) on 16 vCPUs (AMD EPYC), summing to 7.0 min.", "BoltzTraP2, band interpolation and Boltzmann transport (18 atoms, 10 bands, 281 irreducible k-points): 4 s on 4 vCPUs (AMD EPYC).", "Together these used 1.9 vCPU-hours."]}}